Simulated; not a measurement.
{"formula": "Bi2TeSe2", "space_group": "R-3m", "property": "Seebeck coefficient against doping and temperature", "of": {"carriers": "holes"}, "method": {"name": "Boltzmann equation at a constant relaxation time, on r²SCAN's bands with spin–orbit coupling and without rVV10", "program": "The DFT code and BoltzTraP2 26.3.1", "known_error": "In our tests on six undoped semimetals at 300 K, it had the wrong sign in four, and missed the measured coefficients by 9 to 177 μV/K. In later tests with the DFT code on ScAs and WSi₂, whose bands overlap by over 1 eV, it had the right signs, and missed their small coefficients by up to 7 μV/K. In our tests on 18 doped crystals with gaps under 1 eV in r²SCAN, it missed 76 measured coefficients by 24 μV/K in the median, and nine in ten by under 100. Our checks add no k-points between the lines that a note describes, so a value can occasionally be off by several times what they show, above all where many bands cross near an edge, as in a supercell."}, "notes": ["The undoped values hang on the gap, and the coefficient above all on the assumption that electrons and holes have the same relaxation time.", "Each mass is that of one parabolic band with as many holes and the same conductivity or Seebeck coefficient. Those are of the holes alone, and count the undoped crystal's own among them.", "The values without an axis are for grains of all orientations side by side.", "While one sign of carrier conducts, the coefficient depends on how the relaxation time changes with energy, and not on its length. The second set of values has scattering in proportion to the density of states, which in doped crystals missed measurements by more, nearly always falling short, and sometimes had the wrong sign.", "Doping only moves the Fermi level in the static crystal's bands, which is crude at 10²¹ per cm³. Phonon drag and polarons are left out, and whether the crystal can be so doped or so heated isn't calculated.", "The remaining notes are on the crystal's structure and ground state.", "The ground state's two gaps alone don't show whether spin–orbit coupling has inverted the bands.", "Without spin–orbit coupling, the gap in r²SCAN+rVV10 of a compound of Pb, Bi or Po can be far wider than the real one, as it is in PbTe and Bi₂Te₃.", "With spin–orbit coupling a gap in r²SCAN+rVV10 is usually too narrow, unless the bands are inverted, so it needn't be nearer the real one than the gap without."], "caution": "Some of these results are doubtful; see the notes after them.", "structure": {"cell": {"a": 4.236, "c": 29.873}, "sites": [["Bi", "6c", 0, 0, 0.4043], ["Te", "3a", 0, 0, 0], ["Se", "6c", 0, 0, 0.2122]], "relaxed_in": "r²SCAN+rVV10", "starting_structure": "a calculated one from the Materials Project"}, "values": {"net_doping_per_cm3": [1e+18, 1e+19, 1e+20, 1e+21], "seebeck_coefficient_microvolt_per_K": {"300 K": [78, 304, 150, 55], "600 K": [-38, 89, 233, 117], "900 K": [-16, 19, 227, 168]}, "seebeck_coefficient_with_scattering_by_density_of_states_microvolt_per_K": {"300 K": [-181, 15, 57, -7], "600 K": [-92, -116, -33, 21], "900 K": [-63, -70, -96, 22]}, "seebeck_coefficient_by_axis_microvolt_per_K": {"a": {"300 K": [61, 298, 144, 52], "600 K": [-56, 64, 224, 111], "900 K": [-39, -8, 205, 160]}, "c": {"300 K": [295, 357, 186, 65], "600 K": [218, 325, 283, 136], "900 K": [240, 278, 336, 195]}}, "conductivity_over_relaxation_time_1e18_per_ohm_m_s": {"300 K": [0.19, 0.71, 5.9, 40], "600 K": [1.5, 1.4, 5.2, 39], "900 K": [3.7, 3.6, 5.4, 37]}, "conductivity_over_relaxation_time_by_axis_1e18_per_ohm_m_s": {"a": {"300 K": [0.27, 0.95, 7.7, 48], "600 K": [2.1, 1.9, 6.5, 45], "900 K": [5.1, 4.9, 6.7, 43]}, "c": {"300 K": [0.042, 0.23, 2.3, 26], "600 K": [0.3, 0.41, 2.5, 26], "900 K": [0.91, 1.0, 2.8, 25]}}, "undoped_seebeck_coefficient_microvolt_per_K": {"300 K": -105, "600 K": -50, "900 K": -20}, "undoped_seebeck_coefficient_with_scattering_by_density_of_states_microvolt_per_K": {"300 K": -160, "600 K": -89, "900 K": -62}, "undoped_seebeck_coefficient_by_axis_microvolt_per_K": {"a": {"300 K": -114, "600 K": -67, "900 K": -42}, "c": {"300 K": 69, "600 K": 199, "900 K": 235}}, "undoped_conductivity_over_relaxation_time_1e18_per_ohm_m_s": {"300 K": 0.24, "600 K": 1.5, "900 K": 3.7}, "undoped_conductivity_over_relaxation_time_by_axis_1e18_per_ohm_m_s": {"a": {"300 K": 0.34, "600 K": 2.2, "900 K": 5.2}, "c": {"300 K": 0.037, "600 K": 0.29, "900 K": 0.9}}, "undoped_carriers_of_each_sign_per_cm3": {"300 K": 6e+17, "600 K": 6.6e+18, "900 K": 2.4e+19}, "fermi_level_below_the_valence_band_top_eV": {"300 K": [-0.06, 0.0, 0.07, 0.24], "600 K": [-0.12, -0.09, 0.03, 0.21], "900 K": [-0.16, -0.15, -0.04, 0.18]}, "conductivity_mass_in_electron_masses": {"300 K": [0.39, 0.41, 0.48, 0.7], "600 K": [0.53, 0.53, 0.56, 0.73], "900 K": [0.64, 0.64, 0.65, 0.77]}, "seebeck_mass_in_electron_masses": {"300 K": [1.1, 1.2, 1.3, 1.9], "600 K": [1.5, 1.5, 1.5, 2.2], "900 K": [1.9, 1.9, 1.9, 2.4]}, "highest_power_factor_over_relaxation_time_1e10_W_per_m_K2_s": {"300 K": 13, "600 K": 53, "900 K": 100}, "doping_at_that_power_factor_per_cm3": {"300 K": 1e+20, "600 K": 1e+21, "900 K": 1e+21}, "seebeck_coefficient_at_that_power_factor_microvolt_per_K": {"300 K": 147, "600 K": 117, "900 K": 168}, "gap_of_these_bands_eV": 0.08}, "ground_state": {"method": "r²SCAN+rVV10", "program": "dft", "energy_above_hull_meV_per_atom": 41, "magnetic_order": "none"}, "notes_on_the_results": {"notes": ["The undoped crystal's own electrons and holes change the coefficient by 10 μV/K or more up to 10¹⁹ per cm³ at 300 K, up to 10²⁰ at 600 K and up to 10²⁰ at 900 K, and the second set's often at heavier doping and lower temperature too. Those values, of which some even have their sign reversed, hang on the gap, and on giving electrons and holes the same relaxation time. r²SCAN usually makes a gap too narrow. HSE06 gives these bands a gap of 0.19 eV.", "The bands have a gap of 0.08 eV, against a gap of 1.01 eV without spin–orbit coupling. A narrow gap or an overlap can change much with the method, and these results with it.", "Within 0.3 eV of their top, the valence bands have maxima at Γ (one valley) and at a point near k = (0, 0.06, 1.13) (6 valleys, 0.04 eV lower). Here k is in the reciprocal axes of the conventional cell. Valleys with a barrier of under 15 meV between them count as one. Where two bands cross, the interpolation can make the crossing look like a valley.", "The sums count the calculated bands' states within 1.2 eV of the band edges, with BoltzTraP2's limit on the Fermi function's argument (fd._FD_XMAX) set to 60. For the second set, our script finds the mean squared velocity at each energy in bins of 0.005 meV, on up to eight randomly shifted k-meshes.", "BoltzTraP2 interpolated the bands from 1,529 k-points that symmetry leaves distinct, and misses further points near the edges by about 1 meV. The crystal's lattice planes lie up to 10.0 Å apart, so each k-point near a band edge was put on a line of 16 across the zone, at right angles to those planes. As a check, the sums were repeated with lines of half as many, and with a Fourier series that is smoother from one line to the next, and on a coarser mesh of the interpolated bands, each time with other random shifts. That changes the given tables of Seebeck coefficients and conductivities by 5% or less, with a coefficient's size taken as at least 86 μV/K and at most 500.", "The highest power factor is sought among the dopings of 10¹⁷ to 10²¹ per cm³ that give the coefficient the carriers' own sign, and leave the Fermi level within 0.5 eV of the gap. At 600 and 900 K it is still rising at one of those limits.", "The remaining notes are on the crystal's structure and ground state.", "Another structure of this formula, one from the Materials Project in space group R3m, lies 40 meV per atom below the crystal."]}, "run_times": {"this_property": ["r²SCAN single point, 2 runs (5 atoms): 6 s (81 k-points) and 6 s (338 k-points) on 4 vCPUs (Intel Xeon).", "r²SCAN single point with band energies, 3 runs (5 atoms, 81 k-points): from 6 s (bands at 22 k-points) to 8 s (bands at 59 k-points) on 4 vCPUs (Intel Xeon), summing to 21 s.", "r²SCAN+SOC single point with band energies, 3 runs (5 atoms, 81 k-points): from 7 s (bands at 42 k-points) to 16 s (bands at 155 k-points) on 16 vCPUs (AMD EPYC), summing to 36 s.", "r²SCAN+SOC single point with band energies, 6 runs (5 atoms, 81 k-points): from 13 s (bands at 17 k-points) to 3.7 min (bands at 248 k-points) on 4 vCPUs, summing to 14 min.", "BoltzTraP2, band interpolation and Boltzmann transport, 4 runs (5 atoms, 6 bands): from 36 s to 77 s (both of those: 1,529 irreducible k-points) on 4 vCPUs (AMD EPYC), summing to 4.0 min.", "BoltzTraP2, band interpolation and search for valleys (5 atoms, 6 bands, 294 irreducible k-points): 21 s on 4 vCPUs (AMD EPYC).", "Together these used 85 vCPU-minutes."]}}